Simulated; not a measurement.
{"formula": "MgSiP2", "space_group": "I-42d", "property": "point defect", "of": {"defect": "interstitial H"}, "method": {"name": "r²SCAN supercell at one k-point, searched from several starting structures in PBEsol, corrected for its size, and set against HSE06's band edges", "program": "VASP 6.6.1, with our DFT code for the band edges and the permittivity, and pydefect 0.10.1 for the correction", "known_error": "Hydrogen's levels were 0.07 eV from measured ones on average in eight semiconductors; formation energies were 0.5 eV off for Schottky and Frenkel pairs, nearly all in halides, and a like calculation of neutral oxygen vacancies was 0.8 eV off."}, "notes": ["Charges from +1 to −1 were calculated, in a supercell of 48 atoms whose images lie 10.4 Å apart. There, at one mean-value k-point, away from Γ, VASP relaxed ten defect structures with PBEsol, and then, with r²SCAN, the best at each charge that the defect held. A relaxation stops, often at its first step in the second functional, once it is predicted to gain under 4 meV more in the first or 8 meV in the second, and that gain is counted. One that runs out of steps may have up to 50 meV left. The size correction (after Kumagai and Oba) uses a static permittivity of 10.0 to 10.4 by axis.", "H₂ is taken as no richer than at 1000 K and 1 bar, and all else is at 0 K.", "Only its likeliest places were calculated, so a lower one may have been missed. Only the nearest neighbours are listed, so longer bonds may be left out.", "The remaining notes are on the crystal's structure and ground state.", "The gap in r²SCAN is typically 20 to 30% too narrow, by our tests."], "values": {"host_band_gap_eV": 2.0, "stable_charges": [1, -1], "transition_levels": [{"charges": "+1/-1", "above_valence_band_eV": 1.55, "below_conduction_band_eV": 0.45}], "formation_energy_with_fermi_level_at_valence_band_top_eV": {"+1": 0.33, "-1": 3.43}, "formation_energy_with_fermi_level_in_mid_gap_eV": 1.33, "growth_for_these_energies": {"favours_the_defect": "most", "chemical_potentials_from_elements_at_0_K_eV": {"H": -0.71}, "in_equilibrium_with": ["H₂ gas at 1000 K and 1 bar"]}}, "structure": {"cell": {"a": 5.722, "c": 10.192}, "sites": [["Mg", "4a", 0, 0, 0], ["Si", "4b", 0, 0, 0.5], ["P", "8d", 0.2927, 0.25, 0.125]], "relaxed_in": "r²SCAN", "starting_structure": "a calculated one from the Open Quantum Materials Database"}, "ground_state": {"method": "r²SCAN", "program": "our DFT code", "energy_above_hull_meV_per_atom": 0, "magnetic_order": "none"}, "notes_on_the_results": {"notes": ["Aligned by the mean electrostatic potential, HSE06's valence-band top lies 0.31 eV below r²SCAN's, and its conduction-band bottom 0.06 eV above r²SCAN's, whose gap is 1.62 eV with the supercell's settings. Unless it is said below, a deep level stays put while those edges move, so its depth changes by that edge's shift.", "The level (+1/−1) takes more than one electron at once (negative U), and there the charge 0 lies 0.40 eV higher by a hydrogen-like estimate.", "At a charge of +1, it has 1 P at 1.41 Å. At a charge of −1, it has 1 Si at 1.63 Å and 1 Mg at 2.18 Å."]}, "run_times": {"this_property": ["Our DFT code, r²SCAN single point (8 atoms, 75 k-points): 5 s on 4 vCPUs (AMD EPYC).", "Our DFT code, HSE06 single point with band energies (8 atoms, 75 k-points, bands at 4 k-points): 31 s on 16 vCPUs (AMD EPYC).", "Our DFT code, r²SCAN single point with band energies (8 atoms, 5×5×5 k-mesh, bands at 4 k-points): 7 s on 4 vCPUs (AMD EPYC).", "Our DFT code, r²SCAN DFPT Γ-point phonons, permittivity and Born charges with their ground state (8 atoms, 5×5×5 k-mesh, 5×5×5 k-mesh for the density and further k-points of its own for the field's response): 1.8 min on 4 vCPUs (Intel Xeon).", "pydefect, finite-size charge corrections, 10 runs: 2 to 3 s each on 4 vCPUs (AMD EPYC), summing to 22 s.", "Its runs, timed or not, include those on the perfect crystal, and any on an element, but not those behind its hull of competing phases."]}}